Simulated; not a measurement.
{"formula": "ZnCr2O4", "space_group": "Fd-3m", "property": "permittivity and refractive index", "units": {}, "notes": ["The starting structure is a measured one from the Crystallography Open Database, with 14 atoms in the primitive cell.", "The ground states with a U are in r²SCAN+U (U = 1 eV on Cr) and PBE+U (U = 2.8 eV on Cr).", "Each ground state has the lowest of a few collinear magnetic orders, which needn't be the real crystal's.", "A method without structure_from relaxed the crystal itself. Its time sums all of its runs on this crystal, with any search of magnetic orders. A method with structure_from starts from that ground state, whose runs its time leaves out, and so does one with relaxed_again_from, which then relaxes the crystal by its own method. Runs on elements and free atoms, which many crystals share, are mostly left out too. Machines differ, so like runs' times can differ severalfold. K-points are counted before symmetry."], "calculated": {"the local density approximation": [{"method": "LDA", "program": "our DFT code", "structure_from": "LDA", "calculation": "the dielectric response", "magnetic_order_of_its_ground_state": "antiferromagnetic", "qualified_as": {"refractive index": "of the electrons alone, at long wavelengths", "birefringence": "of the electrons alone, at long wavelengths; in size"}, "caution": "Some of these results are doubtful; see the notes after them.", "values": {"static permittivity": 11.8, "electronic permittivity": 7.16, "refractive index": 2.68, "birefringence": 0.0}, "vCPU_hours": 19, "longest_run": "Our DFT code, LDA DFPT Γ-point phonons, permittivity and Born charges with their ground state (28 atoms, 96 k-points, 384-point k-mesh for the field's response in a reduced basis, spin-polarised): 70 min on 16 vCPUs (Intel Xeon)", "notes_on_the_results": {"notes": ["In LDA, whose gaps are usually too narrow, the least direct gap is only 1.33 eV, so the index and the figures that follow from it may be too large."]}}], "GGAs": [{"method": "BLYP", "program": "our DFT code", "structure_from": "BLYP", "calculation": "the dielectric response", "magnetic_order_of_its_ground_state": "antiferromagnetic", "qualified_as": {"refractive index": "of the electrons alone, at long wavelengths", "birefringence": "of the electrons alone, at long wavelengths; in size"}, "values": {"static permittivity": 11.7, "electronic permittivity": 5.93, "refractive index": 2.44, "birefringence": 0.0}, "vCPU_hours": 6.5, "longest_run": "Our DFT code, BLYP DFPT Γ-point phonons, permittivity and Born charges with their ground state (28 atoms, 64 k-points, 64-point k-mesh for the field's response in a reduced basis, spin-polarised): 24 min on 16 vCPUs (AMD EPYC)"}, {"method": "PBE", "program": "our DFT code", "structure_from": "PBE", "calculation": "the dielectric response", "magnetic_order_of_its_ground_state": "antiferromagnetic", "qualified_as": {"refractive index": "of the electrons alone, at long wavelengths", "birefringence": "of the electrons alone, at long wavelengths; in size"}, "values": {"static permittivity": 11.4, "electronic permittivity": 6.05, "refractive index": 2.46, "birefringence": 0.0}, "vCPU_hours": 4.4, "longest_run": "Our DFT code, PBE DFPT Γ-point phonons, permittivity and Born charges with their ground state (28 atoms, 64 k-points, 64-point k-mesh for the field's response in a reduced basis, spin-polarised): 16 min on 16 vCPUs (Intel Xeon)"}, {"method": "PBEsol", "program": "our DFT code", "structure_from": "PBEsol", "calculation": "the dielectric response", "magnetic_order_of_its_ground_state": "antiferromagnetic", "qualified_as": {"refractive index": "of the electrons alone, at long wavelengths", "birefringence": "of the electrons alone, at long wavelengths; in size"}, "values": {"static permittivity": 11.4, "electronic permittivity": 6.42, "refractive index": 2.53, "birefringence": 0.0}, "vCPU_hours": 4.0, "longest_run": "Our DFT code, PBEsol DFPT Γ-point phonons, permittivity and Born charges with their ground state (28 atoms, 64 k-points, 64-point k-mesh for the field's response in a reduced basis, spin-polarised): 15 min on 16 vCPUs (AMD EPYC)"}, {"method": "PBEsol", "program": "our DFT code", "structure_from": "r²SCAN+U", "calculation": "the electrons' response", "magnetic_order_of_its_ground_state": "antiferromagnetic", "qualified_as": {"electronic permittivity": "on the structure from r²SCAN+U", "refractive index": "on the structure from r²SCAN+U, of the electrons alone, at long wavelengths", "birefringence": "on the structure from r²SCAN+U, of the electrons alone, at long wavelengths; in size"}, "values": {"electronic permittivity": 6.35, "refractive index": 2.52, "birefringence": 0.0}, "vCPU_hours": 3.1, "longest_run": "Our DFT code, PBEsol DFPT permittivity and Born charges with their ground state (28 atoms, 36 k-points, 144-point k-mesh for the field's response in a reduced basis, spin-polarised): 11 min on 16 vCPUs (Intel Xeon)"}, {"method": "revPBE", "program": "our DFT code", "structure_from": "revPBE", "calculation": "the dielectric response", "magnetic_order_of_its_ground_state": "antiferromagnetic", "qualified_as": {"refractive index": "of the electrons alone, at long wavelengths", "birefringence": "of the electrons alone, at long wavelengths; in size"}, "values": {"static permittivity": 11.6, "electronic permittivity": 5.91, "refractive index": 2.43, "birefringence": 0.0}, "vCPU_hours": 4.8, "longest_run": "Our DFT code, revPBE DFPT Γ-point phonons, permittivity and Born charges with their ground state (28 atoms, 64 k-points, 64-point k-mesh for the field's response in a reduced basis, spin-polarised): 18 min on 16 vCPUs (Intel Xeon)"}, {"method": "RPBE", "program": "our DFT code", "structure_from": "RPBE", "calculation": "the dielectric response", "magnetic_order_of_its_ground_state": "antiferromagnetic", "qualified_as": {"refractive index": "of the electrons alone, at long wavelengths", "birefringence": "of the electrons alone, at long wavelengths; in size"}, "values": {"static permittivity": 11.7, "electronic permittivity": 5.87, "refractive index": 2.42, "birefringence": 0.0}, "vCPU_hours": 4.6, "longest_run": "Our DFT code, RPBE DFPT Γ-point phonons, permittivity and Born charges with their ground state (28 atoms, 64 k-points, 64-point k-mesh for the field's response in a reduced basis, spin-polarised): 17 min on 16 vCPUs (Intel Xeon)"}], "GGAs with dispersion forces": [{"method": "PBE+D3", "program": "our DFT code", "structure_from": "PBE+D3", "calculation": "the dielectric response", "magnetic_order_of_its_ground_state": "antiferromagnetic", "qualified_as": {"refractive index": "of the electrons alone, at long wavelengths", "birefringence": "of the electrons alone, at long wavelengths; in size"}, "values": {"static permittivity": 11.2, "electronic permittivity": 6.07, "refractive index": 2.46, "birefringence": 0.0}, "vCPU_hours": 9.0, "longest_run": "Our DFT code, PBE+D3 DFPT Γ-point phonons, permittivity and Born charges with their ground state (28 atoms, 64 k-points, 64-point k-mesh for the field's response in a reduced basis, spin-polarised): 34 min on 16 vCPUs (Intel Xeon)"}, {"method": "revPBE+D3", "program": "our DFT code", "structure_from": "revPBE+D3", "calculation": "the dielectric response", "magnetic_order_of_its_ground_state": "antiferromagnetic", "qualified_as": {"refractive index": "of the electrons alone, at long wavelengths", "birefringence": "of the electrons alone, at long wavelengths; in size"}, "values": {"static permittivity": 11.1, "electronic permittivity": 5.95, "refractive index": 2.44, "birefringence": 0.0}, "vCPU_hours": 4.3, "longest_run": "Our DFT code, revPBE+D3 DFPT Γ-point phonons, permittivity and Born charges with their ground state (28 atoms, 64 k-points, 64-point k-mesh for the field's response in a reduced basis, spin-polarised): 16 min on 16 vCPUs (Intel Xeon)"}], "meta-GGAs": [{"method": "r²SCAN+D3, with HSE06's ε∞", "program": "our DFT code", "structure_from": "r²SCAN+D3", "calculation": "the dielectric response", "magnetic_order_of_its_ground_state": "antiferromagnetic", "values": {"static permittivity": 9.19}, "vCPU_hours": 20, "longest_run": "Our DFT code, HSE06 DFPT permittivity and Born charges with their ground state (28 atoms, 3×3×3 k-mesh, spin-polarised): 15 min on 32 vCPUs (AMD EPYC)", "time_is_shared_with": ["HSE06"]}, {"method": "r²SCAN+D4, with HSE06's ε∞", "program": "our DFT code", "structure_from": "r²SCAN+D4", "calculation": "the dielectric response", "magnetic_order_of_its_ground_state": "antiferromagnetic", "values": {"static permittivity": 9.23}, "vCPU_hours": 23, "longest_run": "Our DFT code, r²SCAN+D4 finite-difference Γ-point phonons with their ground state (28 atoms, 64 k-points, spin-polarised): 27 min on 16 vCPUs (Intel Xeon)", "time_is_shared_with": ["HSE06"]}, {"method": "r²SCAN+rVV10, with HSE06's ε∞", "program": "our DFT code", "structure_from": "r²SCAN+rVV10", "calculation": "the dielectric response", "magnetic_order_of_its_ground_state": "antiferromagnetic", "values": {"static permittivity": 9.16}, "vCPU_hours": 24, "longest_run": "Our DFT code, r²SCAN+rVV10 finite-difference Γ-point phonons with their ground state (28 atoms, 64 k-points, spin-polarised): 28 min on 16 vCPUs (Intel Xeon)", "time_is_shared_with": ["HSE06"]}, {"method": "r²SCAN, with HSE06's ε∞", "program": "our DFT code", "structure_from": "r²SCAN", "calculation": "the dielectric response", "magnetic_order_of_its_ground_state": "antiferromagnetic", "values": {"static permittivity": 9.29}, "vCPU_hours": 22, "longest_run": "Our DFT code, HSE06 DFPT permittivity and Born charges with their ground state (28 atoms, 3×3×3 k-mesh, spin-polarised): 20 min on 32 vCPUs (Intel Xeon)", "time_is_shared_with": ["HSE06"]}], "functionals with a Hubbard U": [{"method": "PBE+U", "program": "our DFT code", "structure_from": "PBE+U", "calculation": "the dielectric response", "magnetic_order_of_its_ground_state": "antiferromagnetic", "qualified_as": {"refractive index": "of the electrons alone, at long wavelengths", "birefringence": "of the electrons alone, at long wavelengths; in size"}, "values": {"static permittivity": 10.2, "electronic permittivity": 5.14, "refractive index": 2.27, "birefringence": 0.0}, "vCPU_hours": 12, "longest_run": "Our DFT code, PBE+U DFPT Γ-point phonons, permittivity and Born charges with their ground state (28 atoms, 64 k-points, spin-polarised): 44 min on 16 vCPUs (Intel Xeon)"}, {"method": "PBEsol+U", "program": "our DFT code", "relaxed_again_from": "r²SCAN+U", "calculation": "the dielectric response", "magnetic_order_of_its_ground_state": "antiferromagnetic", "qualified_as": {"static permittivity": "on the crystal relaxed again in that, with a U of 2.8 eV on Cr", "electronic permittivity": "on the crystal relaxed again in that, with a U of 2.8 eV on Cr", "refractive index": "of the electrons alone, at long wavelengths, on the crystal relaxed again in that, with a U of 2.8 eV on Cr", "birefringence": "of the electrons alone, at long wavelengths, on the crystal relaxed again in that, with a U of 2.8 eV on Cr; in size"}, "values": {"static permittivity": 9.85, "electronic permittivity": 5.23, "refractive index": 2.29, "birefringence": 0.0}, "vCPU_hours": 11, "longest_run": "Our DFT code, PBEsol+U DFPT Γ-point phonons, permittivity and Born charges with their ground state (28 atoms, 64 k-points, spin-polarised): 37 min on 16 vCPUs (Intel Xeon)"}, {"method": "PBEsol+U", "program": "VASP 6.6.1", "relaxed_again_from": "r²SCAN+U", "calculation": "the dielectric response", "magnetic_order_of_its_ground_state": "antiferromagnetic", "qualified_as": {"static permittivity": "on the crystal relaxed again in that", "electronic permittivity": "on the crystal relaxed again in that", "refractive index": "of the electrons alone, at long wavelengths, on the crystal relaxed again in that", "birefringence": "of the electrons alone, at long wavelengths, on the crystal relaxed again in that; in size"}, "notes": ["VASP calculated the response to a field by perturbation theory, and the vibrations at Γ from displacements in PBEsol+U, for the crystal as our DFT code relaxed it, in its magnetic order and averaged over that order's domains."], "values": {"static permittivity": 9.64, "electronic permittivity": 5.12, "refractive index": 2.26, "birefringence": 0.0}}, {"method": "r²SCAN+U with independent particles and r²SCAN+U's gap", "program": "our DFT code", "structure_from": "r²SCAN+U", "calculation": "an absorption spectrum", "magnetic_order_of_its_ground_state": "antiferromagnetic", "values": {"electronic permittivity": 4.86}, "vCPU_hours": 3.6, "longest_run": "Our DFT code, r²SCAN+U single point with independent-particle optics (28 atoms, 150 k-points, 110 empty bands, spin-polarised): 13 min on 16 vCPUs (AMD EPYC)", "time_is_shared_with": ["r²SCAN+U with independent particles and r²SCAN+U's gap, at 589 nm", "r²SCAN+U with independent particles and r²SCAN+U's gap, at long wavelengths"]}, {"method": "r²SCAN+U with independent particles and r²SCAN+U's gap, at 589 nm", "program": "our DFT code", "structure_from": "r²SCAN+U", "calculation": "an absorption spectrum", "magnetic_order_of_its_ground_state": "antiferromagnetic", "qualified_as": {"birefringence": "in size"}, "values": {"refractive index": 2.3, "birefringence": 0.0116}, "vCPU_hours": 3.6, "longest_run": "Our DFT code, r²SCAN+U single point with independent-particle optics (28 atoms, 150 k-points, 110 empty bands, spin-polarised): 13 min on 16 vCPUs (AMD EPYC)", "time_is_shared_with": ["r²SCAN+U with independent particles and r²SCAN+U's gap", "r²SCAN+U with independent particles and r²SCAN+U's gap, at long wavelengths"]}, {"method": "r²SCAN+U with independent particles and r²SCAN+U's gap, at long wavelengths", "program": "our DFT code", "structure_from": "r²SCAN+U", "calculation": "an absorption spectrum", "magnetic_order_of_its_ground_state": "antiferromagnetic", "qualified_as": {"birefringence": "in size"}, "values": {"refractive index": 2.21, "birefringence": 0.00693}, "vCPU_hours": 3.6, "longest_run": "Our DFT code, r²SCAN+U single point with independent-particle optics (28 atoms, 150 k-points, 110 empty bands, spin-polarised): 13 min on 16 vCPUs (AMD EPYC)", "time_is_shared_with": ["r²SCAN+U with independent particles and r²SCAN+U's gap", "r²SCAN+U with independent particles and r²SCAN+U's gap, at 589 nm"]}, {"method": "r²SCAN+U, with HSE06's ε∞", "program": "our DFT code", "structure_from": "r²SCAN+U", "calculation": "the dielectric response", "magnetic_order_of_its_ground_state": "antiferromagnetic", "caution": "Some of these results are doubtful; see the notes after them.", "values": {"static permittivity": 9.19}, "vCPU_hours": 14, "longest_run": "Our DFT code, r²SCAN+U finite-difference Γ-point phonons with their ground state (28 atoms, 36 k-points, spin-polarised): 18 min on 16 vCPUs (Intel Xeon)", "time_is_shared_with": ["HSE06"], "notes_on_the_results": {"notes": ["The field's k-mesh was a little too coarse. So the response is corrected by half of the change that PBEsol+U shows from that mesh to a converged one, since HSE06's electronic permittivity changed by about that share in our tests."]}}], "hybrid functionals": [{"method": "B3LYP", "program": "our DFT code", "structure_from": "B3LYP", "calculation": "the dielectric response", "magnetic_order_of_its_ground_state": "antiferromagnetic", "qualified_as": {"refractive index": "of the electrons alone, at long wavelengths", "birefringence": "of the electrons alone, at long wavelengths; in size"}, "values": {"static permittivity": 9.69, "electronic permittivity": 4.47, "refractive index": 2.11, "birefringence": 0.0}, "vCPU_hours": 25, "longest_run": "Our DFT code, B3LYP DFPT Γ-point phonons with their ground state (28 atoms, 18 k-points, spin-polarised): 29 min on 32 vCPUs (AMD EPYC)"}, {"method": "HSE06", "program": "our DFT code", "structure_from": "r²SCAN+U", "calculation": "the dielectric response", "magnetic_order_of_its_ground_state": "antiferromagnetic", "qualified_as": {"electronic permittivity": "on the structure from r²SCAN+U", "refractive index": "on the structure from r²SCAN+U, of the electrons alone, at long wavelengths", "birefringence": "on the structure from r²SCAN+U, of the electrons alone, at long wavelengths; in size"}, "caution": "Some of these results are doubtful; see the notes after them.", "values": {"electronic permittivity": 4.38, "refractive index": 2.09, "birefringence": 0.0}, "vCPU_hours": 4.1, "longest_run": "Our DFT code, HSE06 DFPT permittivity and Born charges with their ground state (28 atoms, 8 k-points, spin-polarised): 12 min on 16 vCPUs (AMD EPYC)", "time_is_shared_with": ["r²SCAN+U, with HSE06's ε∞"], "notes_on_the_results": {"notes": ["The field's k-mesh was a little too coarse. So the response is corrected by half of the change that PBEsol+U shows from that mesh to a converged one, since HSE06's electronic permittivity changed by about that share in our tests."]}}, {"method": "HSE06", "program": "our DFT code", "structure_from": "HSE06", "calculation": "the dielectric response", "magnetic_order_of_its_ground_state": "antiferromagnetic", "qualified_as": {"refractive index": "of the electrons alone, at long wavelengths", "birefringence": "of the electrons alone, at long wavelengths; in size"}, "values": {"static permittivity": 9.21, "electronic permittivity": 4.35, "refractive index": 2.09, "birefringence": 0.0}, "vCPU_hours": 29, "longest_run": "Our DFT code, HSE06 DFPT Γ-point phonons with their ground state (28 atoms, 18 k-points, spin-polarised): 40 min on 32 vCPUs (AMD EPYC)"}, {"method": "HSE06", "program": "our DFT code", "structure_from": "r²SCAN", "calculation": "the dielectric response", "magnetic_order_of_its_ground_state": "antiferromagnetic", "qualified_as": {"electronic permittivity": "on the structure from r²SCAN", "refractive index": "on the structure from r²SCAN, of the electrons alone, at long wavelengths", "birefringence": "on the structure from r²SCAN, of the electrons alone, at long wavelengths; in size"}, "values": {"electronic permittivity": 4.36, "refractive index": 2.09, "birefringence": 0.0}, "vCPU_hours": 11, "longest_run": "Our DFT code, HSE06 DFPT permittivity and Born charges with their ground state (28 atoms, 3×3×3 k-mesh, spin-polarised): 20 min on 32 vCPUs (Intel Xeon)", "time_is_shared_with": ["r²SCAN, with HSE06's ε∞"]}, {"method": "HSE06", "program": "our DFT code", "structure_from": "r²SCAN+rVV10", "calculation": "the dielectric response", "magnetic_order_of_its_ground_state": "antiferromagnetic", "qualified_as": {"electronic permittivity": "on the structure from r²SCAN+rVV10", "refractive index": "on the structure from r²SCAN+rVV10, of the electrons alone, at long wavelengths", "birefringence": "on the structure from r²SCAN+rVV10, of the electrons alone, at long wavelengths; in size"}, "values": {"electronic permittivity": 4.36, "refractive index": 2.09, "birefringence": 0.0}, "vCPU_hours": 9.6, "longest_run": "Our DFT code, HSE06 DFPT permittivity and Born charges with their ground state (28 atoms, 3×3×3 k-mesh, spin-polarised): 17 min on 32 vCPUs (Intel Xeon)", "time_is_shared_with": ["r²SCAN+rVV10, with HSE06's ε∞"]}, {"method": "HSE06", "program": "our DFT code", "structure_from": "r²SCAN+D3", "calculation": "the dielectric response", "magnetic_order_of_its_ground_state": "antiferromagnetic", "qualified_as": {"electronic permittivity": "on the structure from r²SCAN+D3", "refractive index": "on the structure from r²SCAN+D3, of the electrons alone, at long wavelengths", "birefringence": "on the structure from r²SCAN+D3, of the electrons alone, at long wavelengths; in size"}, "values": {"electronic permittivity": 4.36, "refractive index": 2.09, "birefringence": 0.0}, "vCPU_hours": 8.2, "longest_run": "Our DFT code, HSE06 DFPT permittivity and Born charges with their ground state (28 atoms, 3×3×3 k-mesh, spin-polarised): 15 min on 32 vCPUs (AMD EPYC)", "time_is_shared_with": ["r²SCAN+D3, with HSE06's ε∞"]}, {"method": "HSE06", "program": "our DFT code", "structure_from": "r²SCAN+D4", "calculation": "the dielectric response", "magnetic_order_of_its_ground_state": "antiferromagnetic", "qualified_as": {"electronic permittivity": "on the structure from r²SCAN+D4", "refractive index": "on the structure from r²SCAN+D4, of the electrons alone, at long wavelengths", "birefringence": "on the structure from r²SCAN+D4, of the electrons alone, at long wavelengths; in size"}, "values": {"electronic permittivity": 4.36, "refractive index": 2.09, "birefringence": 0.0}, "vCPU_hours": 7.8, "longest_run": "Our DFT code, HSE06 DFPT permittivity and Born charges with their ground state (28 atoms, 3×3×3 k-mesh, spin-polarised): 13 min on 32 vCPUs (AMD EPYC)", "time_is_shared_with": ["r²SCAN+D4, with HSE06's ε∞"]}, {"method": "HSE06+D3", "program": "our DFT code", "structure_from": "HSE06+D3", "calculation": "the dielectric response", "magnetic_order_of_its_ground_state": "antiferromagnetic", "qualified_as": {"refractive index": "of the electrons alone, at long wavelengths", "birefringence": "of the electrons alone, at long wavelengths; in size"}, "values": {"static permittivity": 8.98, "electronic permittivity": 4.36, "refractive index": 2.09, "birefringence": 0.0}, "vCPU_hours": 36, "longest_run": "Our DFT code, HSE06+D3 DFPT Γ-point phonons with their ground state (28 atoms, 18 k-points, spin-polarised): 52 min on 32 vCPUs (Intel Xeon)"}, {"method": "HSEsol", "program": "our DFT code", "structure_from": "HSEsol", "calculation": "the dielectric response", "magnetic_order_of_its_ground_state": "antiferromagnetic", "qualified_as": {"refractive index": "of the electrons alone, at long wavelengths", "birefringence": "of the electrons alone, at long wavelengths; in size"}, "values": {"static permittivity": 8.98, "electronic permittivity": 4.42, "refractive index": 2.1, "birefringence": 0.0}, "vCPU_hours": 28, "longest_run": "Our DFT code, HSEsol DFPT Γ-point phonons with their ground state (28 atoms, 18 k-points, spin-polarised): 35 min on 32 vCPUs (AMD EPYC)"}, {"method": "PBE0", "program": "our DFT code", "structure_from": "PBE0", "calculation": "the dielectric response", "magnetic_order_of_its_ground_state": "antiferromagnetic", "qualified_as": {"refractive index": "of the electrons alone, at long wavelengths", "birefringence": "of the electrons alone, at long wavelengths; in size"}, "values": {"static permittivity": 9.18, "electronic permittivity": 4.34, "refractive index": 2.08, "birefringence": 0.0}, "vCPU_hours": 20, "longest_run": "Our DFT code, PBE0 DFPT Γ-point phonons with their ground state (28 atoms, 18 k-points, spin-polarised): 27 min on 32 vCPUs (AMD EPYC)"}, {"method": "r²SCAN+U with independent particles and HSE06's gap", "program": "our DFT code", "structure_from": "r²SCAN+U", "calculation": "an absorption spectrum", "magnetic_order_of_its_ground_state": "antiferromagnetic", "values": {"electronic permittivity": 4.26}, "vCPU_hours": 10, "longest_run": "Our DFT code, r²SCAN+U single point with independent-particle optics (28 atoms, 150 k-points, 110 empty bands, spin-polarised): 32 min on 16 vCPUs (Intel Xeon)", "time_is_shared_with": ["r²SCAN+U with independent particles and HSE06's gap, at 589 nm", "r²SCAN+U with independent particles and HSE06's gap, at long wavelengths"]}, {"method": "r²SCAN+U with independent particles and HSE06's gap, at 589 nm", "program": "our DFT code", "structure_from": "r²SCAN+U", "calculation": "an absorption spectrum", "magnetic_order_of_its_ground_state": "antiferromagnetic", "qualified_as": {"birefringence": "in size"}, "values": {"refractive index": 2.11, "birefringence": 0.00611}, "vCPU_hours": 10, "longest_run": "Our DFT code, r²SCAN+U single point with independent-particle optics (28 atoms, 150 k-points, 110 empty bands, spin-polarised): 32 min on 16 vCPUs (Intel Xeon)", "time_is_shared_with": ["r²SCAN+U with independent particles and HSE06's gap", "r²SCAN+U with independent particles and HSE06's gap, at long wavelengths"]}, {"method": "r²SCAN+U with independent particles and HSE06's gap, at long wavelengths", "program": "our DFT code", "structure_from": "r²SCAN+U", "calculation": "an absorption spectrum", "magnetic_order_of_its_ground_state": "antiferromagnetic", "qualified_as": {"birefringence": "in size"}, "values": {"refractive index": 2.07, "birefringence": 0.0048}, "vCPU_hours": 10, "longest_run": "Our DFT code, r²SCAN+U single point with independent-particle optics (28 atoms, 150 k-points, 110 empty bands, spin-polarised): 32 min on 16 vCPUs (Intel Xeon)", "time_is_shared_with": ["r²SCAN+U with independent particles and HSE06's gap", "r²SCAN+U with independent particles and HSE06's gap, at 589 nm"]}], "GW and the Bethe–Salpeter equation": [{"method": "r²SCAN+U with independent particles and G₀W₀'s gap", "program": "Our DFT code; VASP 6.6.1", "structure_from": "r²SCAN+U", "calculation": "an absorption spectrum", "magnetic_order_of_its_ground_state": "antiferromagnetic", "values": {"electronic permittivity": 4.49}}, {"method": "r²SCAN+U with independent particles and G₀W₀'s gap, at 589 nm", "program": "Our DFT code; VASP 6.6.1", "structure_from": "r²SCAN+U", "calculation": "an absorption spectrum", "magnetic_order_of_its_ground_state": "antiferromagnetic", "qualified_as": {"birefringence": "in size"}, "notes": ["A shift to G₀W₀'s gap, with no excitons to draw the absorption back down, tends to make the index and its dispersion too low, most where the gap is wide."], "values": {"refractive index": 2.18, "birefringence": 0.00766}}, {"method": "r²SCAN+U with independent particles and G₀W₀'s gap, at long wavelengths", "program": "Our DFT code; VASP 6.6.1", "structure_from": "r²SCAN+U", "calculation": "an absorption spectrum", "magnetic_order_of_its_ground_state": "antiferromagnetic", "qualified_as": {"birefringence": "in size"}, "notes": ["A shift to G₀W₀'s gap, with no excitons to draw the absorption back down, tends to make the index and its dispersion too low, most where the gap is wide."], "values": {"refractive index": 2.12, "birefringence": 0.00552}}]}, "without_a_value": [{"methods": ["the dielectric response, on r²SCANh in our DFT code"], "why": "It ran, and gave no value of this that we count. Its report says: A magnet's response isn't set up here in r²SCANh."}, {"methods": ["the dielectric response, on r²SCAN0 in our DFT code"], "why": "It ran, and gave no value of this that we count. Its report says: A magnet's response isn't set up here in r²SCAN0."}, {"methods": ["the electrons' response (functional: r2scan)"], "why": "Our set-up doesn't run it: The response to a field isn't set up here in r²SCAN for a magnet."}]}